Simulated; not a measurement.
{"formula": "LaCu4Ga", "space_group": "F-43m", "property": "spin–orbit splittings at the band edges", "method": {"name": "r²SCAN with spin–orbit coupling", "program": "dft", "known_error": "In our tests on 11 semiconductors with no atom heavier than tellurium, r²SCAN's split-off energies were typically 5% under the measured ones (in Carrier and Wei, arXiv:cond-mat/0403409), while its gaps are usually too narrow, and its spin splittings have had only one test against measurement (Sakano et al., arXiv:1205.3005)."}, "notes": ["The bands, and so the gap, were made self-consistent with spin–orbit coupling, with no atom moved.", "The remaining notes are on the crystal's structure and ground state.", "In an intermetallic compound, boride, carbide or silicide of a transition metal, the gap in r²SCAN can be too wide as well as too narrow."], "caution": "The crystal's structure or ground state is in some doubt; see the notes after the results.", "values": {"r²SCAN_gap_without_the_coupling_eV": 0.13, "r²SCAN_gap_with_the_coupling_eV": 0.11, "valence_top_at": "W", "conduction_bottom_at": "Γ", "valence_spin_splitting_meV": 40, "conduction_spin_splitting_meV": 0}, "structure": {"cell": {"a": 7.232}, "sites": [["La", "4a", 0, 0, 0], ["Cu", "16e", 0.6232, 0.6232, 0.6232], ["Ga", "4c", 0.25, 0.25, 0.25]], "relaxed_in": "r²SCAN", "starting_structure": "a calculated one from the Alexandria database"}, "ground_state": {"method": "r²SCAN", "program": "dft", "energy_above_hull_meV_per_atom": 83, "magnetic_order": "none"}, "notes_on_the_results": {"notes": ["Without the coupling, neither edge is a threefold level that lies clear of the other bands, so no split-off energy is given.", "Spins at the valence edge: the band's two branches lie 40 meV apart. The edge is a valley away from the k-points at which time reversal makes them meet, so it has no linear coefficient.", "Spins at the conduction edge: the band's two branches lie within 1 meV of each other. At Γ the level is fourfold, or nearly, so no one linear coefficient describes it.", "The remaining notes are on the crystal's structure and ground state.", "Another structure of this formula, one built by analogy with a form of CeCu₄Ga, in space group Cmmm, lies 76 meV per atom below the crystal."]}, "run_times": {"this_property": ["r²SCAN+SOC single point with band energies (6 atoms, 6×6×6 k-mesh, with a search for the band edges over many further k-points): 18 s on 16 vCPUs (Intel Xeon)."]}}